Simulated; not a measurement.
{"formula": "Pr2Sn2O7", "space_group": "Fd-3m", "property": "refractive index and optical absorption", "method": {"name": "r²SCAN by independent particles, moved to HSE06's gap, without excitons, local fields, phonons or spin–orbit coupling", "program": "our DFT code"}, "notes": ["The 4f electrons of Pr are held in the core, so every transition from or to them is missing, and the real crystal can absorb light below these onsets.", "The remaining notes are on the crystal's structure and ground state.", "Pr is calculated as trivalent, with its 4f electrons held in the core, so their moment and levels are left out. Its PAW file is pslibrary's, regenerated with an added f projector that was set by agreement with VASP.", "Pr's filled 4f level can really lie above the anions' bands, and narrow the gap greatly.", "The gap in r²SCAN is usually too narrow, unless a real 4f level lies inside it.", "The ground state's values with spin–orbit coupling are our DFT code's without it, plus the changes that VASP finds in r²SCAN, since our DFT code can't add it with our PAW files that hold 4f electrons in the core."], "structure": {"origin_choice": 2, "cell": {"a": 10.671}, "sites": [["Pr", "16c", 0, 0, 0], ["Sn", "16d", 0.5, 0.5, 0.5], ["O", "8a", 0.125, 0.125, 0.125], ["O", "48f", 0.4187, 0.125, 0.125]], "relaxed_in": "r²SCAN", "starting_structure": "a calculated one from the Materials Project"}, "values": {"refractive_index_at_long_wavelengths": 1.98, "electronic_permittivity": 3.91, "refractive_index_at_589_nm": 2.01, "abbe_number": 38, "onset_of_direct_absorption_at_1_per_μm_eV": 4.9, "onset_above_band_gap_eV": 0.51, "onset_of_direct_absorption_at_10_per_μm_eV": 5.69, "direct_absorption_at_589_nm_per_μm": 0, "efficiency_of_an_ideal_solar_cell_0.5_μm_thick_by_direct_absorption_percent": 0.0}, "ground_state": {"method": "r²SCAN", "program": "our DFT code", "energy_above_hull_meV_per_atom": 0, "magnetic_order_without_4f_moments": "none"}, "notes_on_the_results": {"notes": ["Every transition is moved up by 0.89 eV, which makes the least direct gap 4.38 eV, as in HSE06. That is also its band gap.", "The transition across r²SCAN's least direct gap, at Γ, is forbidden or nearly so: its Kane energy 2|p|²/m is under 0.01 eV. The first transition at that point whose mean Kane energy is 1 eV or more lies 0.51 eV higher.", "Direct absorption that is under 1 per μm, but can still matter in a thick piece, begins at the least direct gap of 4.38 eV.", "Up to 11 eV, the mean ε₂, smoothed, has peaks of 5.9 at 8.0 eV and 4.9 at 9.4 eV.", "The onsets share the error of HSE06's gap. In our tests on crystals other than halides to which it gave 4 to 6 eV, HSE06 missed 14 measured band gaps by 0.4 eV on average, nearly always too narrow, and 28 edges of absorption by as much, either way."], "on_the_method": {"known_error": "We have no test with 4f electrons held in the core, and in our tests on 54 other crystals with direct gaps over 1.2 eV, it missed the refractive index measured below the gap by 3% on average."}}, "run_times": {"this_property": ["Our DFT code, HSE06 single point with band energies (22 atoms, 16 k-points, bands at 3 k-points): 88 s on 16 vCPUs (AMD EPYC).", "Our DFT code, r²SCAN single point with independent-particle optics, 2 runs (22 atoms, 4×4×4 k-mesh): 16 s (1 k-point for the optics, 55 empty bands) and 2.9 min (86 empty bands) on 4 vCPUs (AMD EPYC).", "Together these used 36 vCPU-minutes."]}}